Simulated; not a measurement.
{"formula": "Ba3Sn2P4", "space_group": "P2_1/c", "property": "relaxed structure and formation energy", "method": {"name": "r²SCAN+rVV10", "program": "dft", "known_error": "On compounds with a large volume per atom in our tests, it missed measured formation enthalpies by 0.06 eV per atom and volumes by 1.7% on average. Its competing phases and elements may have used any of our builds. Put on one zero, their energies agreed within 0.13 meV per atom in nine of ten, but about one magnetic run in fifty ended in another state."}, "notes": ["A learned potential took the relaxation's first steps, and DFT finished it. No distortion of lower symmetry was looked for, except any that an order of spins or orbitals brings, so the crystal may be unstable against one.", "The values with spin–orbit coupling rest on a further run, with no atom moved. All the others leave it out.", "The hull is built from a list of measured and predicted phases of these elements, in the same method. Most of those were relaxed by a learned potential and then loosely by DFT, which in a few left the potential's cell as it was.", "A label such as Ba1 counts that element's sites, in the structure's order.", "The formation energy is relative to bcc Ba, grey Sn and black P (measured enthalpies usually start from red P or else from white P, which lies higher)."], "caution": "Some of these results are doubtful; see the notes after them.", "values": {"formation_energy_eV_per_atom": -0.965, "energy_above_hull_meV_per_atom": 0, "cohesive_energy_eV_per_atom": 4.05, "band_gap_eV": 1.08, "gap_is_direct": false, "least_direct_gap_eV": 1.17, "density_g_per_cm3": 4.65, "volume_Å3_per_atom": 30.7, "magnetic_order": "none", "formation_energy_with_spin_orbit_eV_per_atom": -0.964, "band_gap_with_spin_orbit_eV": 1.08, "least_direct_gap_with_spin_orbit_eV": 1.17, "dimensions_of_bonding": 3, "is_polar": false, "nearest_neighbours_Å": {"Sn–P": 2.49, "Ba–P": 3.18}, "neighbours": {"Ba1": "6 P at 3.26 to 3.46 Å [BaP₆ octahedron, angles 81 to 104°]", "Ba2 and Ba3": "6 P at 3.18 to 3.47 Å [BaP₆ octahedron, angles 77 to 104°]", "Sn1": "3 P (1 at 2.49, 1 at 2.50 and 1 at 2.61 Å) and 1 Sn at 2.81 Å [SnP₃, with angles of 109, 113 and 118°]", "Sn2": "3 P (1 at 2.55, 1 at 2.57 and 1 at 2.58 Å) and 1 Sn at 2.81 Å [SnP₃, with angles of 110, 113 and 116°]", "P1 and P3": "1 Sn at 2.49 to 2.50 Å and 5 Ba at 3.18 to 3.33 Å", "P2 and P4": "2 Sn at 2.55 to 2.61 Å (94 to 98° apart) and 4 Ba at 3.27 to 3.47 Å"}, "shortest_distances_of_other_pairs_Å": {"Ba–Sn": 3.7}, "lowest_mixture_of_other_formulas": [{"formula": "Ba5Sn2P6", "space_group": "Pbam", "share_of_atoms": 0.722, "formation_energy_eV_per_atom": -1.05, "structure_is_by_analogy": true}, {"formula": "BaSn2P2", "space_group": "R-3m", "share_of_atoms": 0.278, "formation_energy_eV_per_atom": -0.613, "structure_is_from": "Alexandria"}], "energy_above_that_mixture_meV_per_atom": -37}, "measured": ["Measured: volume 30.63 Å³/atom (diffraction)."], "structure": {"cell": {"a": 7.915, "b": 19.515, "c": 7.745, "beta": 112.54}, "sites": [["Ba", "4e", 0.2082, 0.1823, 0.0068], ["Ba", "4e", 0.2604, 0.0664, 0.5129], ["Ba", "4e", 0.2633, 0.5597, 0.5092], ["Sn", "4e", 0.2098, 0.6217, 0.0214], ["Sn", "4e", 0.3158, 0.7421, 0.8919], ["P", "4e", 0.0014, 0.553, 0.7528], ["P", "4e", 0.0425, 0.682, 0.2125], ["P", "4e", 0.4933, 0.5647, 0.243], ["P", "4e", 0.4905, 0.2028, 0.7919]], "relaxed_in": "r²SCAN+rVV10", "before_relaxation": {"source": "a calculated one from the Materials Project", "space_group": "P2_1/c", "cell": {"a": 7.988, "b": 19.674, "c": 7.808, "beta": 112.52}, "sites": [["Ba", "4e", 0.2091, 0.1826, 0.0071], ["Ba", "4e", 0.2599, 0.0659, 0.5122], ["Ba", "4e", 0.2628, 0.5593, 0.5085], ["Sn", "4e", 0.2103, 0.6224, 0.0223], ["Sn", "4e", 0.3156, 0.7423, 0.8933], ["P", "4e", 0.0034, 0.5543, 0.7548], ["P", "4e", 0.0452, 0.6822, 0.2134], ["P", "4e", 0.4915, 0.5651, 0.2414], ["P", "4e", 0.4938, 0.2029, 0.7916]]}}, "notes_on_the_results": {"notes": ["Through its 6 P, Ba1 shares edges with 8 Ba and 1 Sn, and corners with 4 Ba (Ba–P–Ba 166 to 172°) and 8 Sn. Through their 6 P, Ba2 and Ba3 each share edges with 9 Ba and 2 Sn, and corners with 4 Ba (Ba–P–Ba 166 to 178°) and 4 Sn. Through its 3 P, Sn1 shares edges with 3 Ba, and corners with 8 Ba and 1 Sn (Sn–P–Sn 94°). Through its 3 P, Sn2 shares edges with 2 Ba, and corners with 8 Ba and 3 Sn (Sn–P–Sn 94 to 98°).", "Another structure of this formula, a measured one (COD 2101314) in space group P2_1/c too, lies 2 meV per atom above the crystal, which counts as a tie, and has nearly the same volume.", "No moments survive from a start with parallel spins.", "The band gap is indirect, from Γ to a point near k = (0.5, 0.08, −0.43). The least direct gap lies at Γ. Here k is in the reciprocal axes of the conventional cell.", "At its size, the gap in r²SCAN+rVV10 is typically 20 to 40% too narrow, by our tests, and can be under half the real one."]}, "run_times": {"relaxation_and_ground_state": ["The learned potential PET-MAD, first guess at the structure, which DFT may not use (36 atoms): 11 s on 4 vCPUs (Intel Xeon).", "r²SCAN+rVV10 single point, 3 runs (36 atoms): from 15 s (9 k-points) to 36 s (48 k-points) on 16 vCPUs (AMD EPYC), summing to 71 s.", "r²SCAN+rVV10 relaxation (36 atoms, 10 k-points, 6 steps): 19 s on 16 vCPUs (AMD EPYC).", "r²SCAN+rVV10 single point with band energies, 3 runs (36 atoms, 10 k-points): from 24 s (bands at 20 k-points) to 85 s (bands at 44 k-points) on 16 vCPUs (AMD EPYC), summing to 2.5 min.", "r²SCAN+rVV10+SOC single point with band energies (36 atoms, 9 k-points, bands at 14 k-points): 66 s on 16 vCPUs (AMD EPYC).", "Together these used 83 vCPU-minutes."]}}